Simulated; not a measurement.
{"material": "amorphous Zr₀.₇Er₀.₃O₁.₈₅ on 4H-SiC", "family": "amorphous insulators on GaN and silicon carbide", "design": {"channel": "4H-SiC", "host": "Zr", "guest": "Er", "share": 0.3, "nitrogen": 0}, "what": "one cell of amorphous Zr₀.₇Er₀.₃O₁.₈₅", "formula": "Er10Zr24O63", "method": "Quenched from the melt with the learned potential PET-MAD, which also gave the vibrations, and relaxed with its cell in r²SCAN (our DFT code). The gap with vibrations is from one snapshot, so its difference from the gap at rest is noisy. A gap is at Γ. It passes over one filled level for every 20 anions, and up to as many empty ones that are spread over fewer than ten atoms. The optical permittivity is from r²SCAN in VASP.", "check_against_measurements": {"summary": "Barriers for holes were compared with 18 photoemission values from three groups, mostly of simple oxides on GaN. A change of insulator within one group's values was 0.63 eV off, against 1.03 eV for predicting no change, but among the metal oxides alone it was hardly better than predicting no change. Barriers for electrons failed the same check (1.6 eV off, no better than no change), and oxynitrides, the interface's own dipole and the other properties are unchecked.", "properties": {"barrier for holes": {"bar": "missed, with an error in a change of 0.63 eV, where 0.5 was allowed and predicting no change gives 1.03", "least_change_taken_as_resolved": "0.65 eV"}}, "failed": {"barrier for electrons": "an error in a change of 1.63 eV, against a bar of 0.50 and 1.60 for predicting no change"}}, "known_limit": "Against 12 measured cases on GaN and SiC, ten of this method's conduction edges were within about 0.8 eV, as often high as low. MgO's was about 3 eV too low, and that of an oxide of Al and Ti 1.5 eV too high. So a change in the barrier for electrons between insulators was no better than predicting none. Where our DFT code holds a lanthanide's 4f shell in the core, it uses pslibrary's PAW files with an added f projector. That projector was set by agreement with VASP, so a repeat in VASP isn't wholly independent.", "caveats": ["The learned potential treated Er as Y. DFT has Er with its 4f shell in the core, so the edges leave out any 4f levels.", "By our own rule, a cell is partly crystallised if its cations' strongest Bragg peak is over half a perfect crystal's. Glassy ones have 0.15 to 0.4 of it, and some lie between.", "The hybrid's gaps of these glasses can miss those of real films by about 2 eV either way. Silica's is 9.9 eV against a measured 8.9 (Afanas'ev and Stesmans, 2000), and MgO's barriers on GaN are 2.3 eV for holes and 0.1 for electrons, against a measured 1.2 and 2.8 (Supardan and colleagues, 2019)."], "quench_ps": 13.8, "partly_crystallised": false, "density_g_cm3": 6.497, "optical_permittivity_zz": 4.471, "gap_ev": {"r2scan": 4.175, "hse06": 5.229, "dielectric_dependent_pbe0": 5.747, "dielectric_dependent_pbe0_with_vibrations": 5.392}, "cations": {"Er": {"anions_around": 6.8, "median_bond_angstrom": 2.284}, "Zr": {"anions_around": 6.458, "median_bond_angstrom": 2.13}}, "largest_force_left_ev_angstrom": 0.04, "structure_from_learned_potential": {"lattice_angstrom": [[10.846, 0.0, 0.0], [0.0, 10.846, 0.0], [0.0, 0.0, 10.846]], "sites_fractional": [["O", 0.629, 0.8753, 0.0647], ["O", 0.1076, 0.3331, 0.4319], ["O", 0.3006, 0.8676, 0.5932], ["O", 0.3589, 0.4108, 0.2102], ["Er", 0.3742, 0.5218, 0.044], ["O", 0.452, 0.3128, 0.6986], ["O", 0.5304, 0.1533, 0.1855], ["Er", 0.2261, 0.7437, 0.2502], ["Zr", 0.4877, 0.5714, 0.4508], ["O", 0.4066, 0.6091, 0.6202], ["O", 0.4197, 0.7111, 0.1126], ["Er", 0.4041, 0.8236, 0.9396], ["O", 0.909, 0.5367, 0.0345], ["O", 0.2348, 0.188, 0.7794], ["O", 0.8773, 0.6611, 0.5681], ["Er", 0.335, 0.0626, 0.162], ["O", 0.0842, 0.6535, 0.8178], ["O", 0.1731, 0.5502, 0.0902], ["Zr", 0.6044, 0.9531, 0.7144], ["Zr", 0.7295, 0.7678, 0.498], ["O", 0.1005, 0.7247, 0.5823], ["O", 0.2846, 0.1956, 0.0172], ["Zr", 0.724, 0.4827, 0.9804], ["O", 0.6489, 0.6025, 0.5461], ["Zr", 0.8723, 0.3285, 0.4579], ["Zr", 0.0573, 0.5643, 0.4927], ["Zr", 0.8907, 0.023, 0.5651], ["O", 0.8975, 0.8186, 0.0869], ["Er", 0.5665, 0.3642, 0.2366], ["O", 0.9163, 0.1873, 0.9553], ["O", 0.9405, 0.2038, 0.3253], ["O", 0.7645, 0.0713, 0.1696], ["O", 0.0629, 0.3215, 0.1084], ["Er", 0.135, 0.3172, 0.6434], ["Zr", 0.2118, 0.0046, 0.709], ["Zr", 0.2514, 0.6953, 0.6926], ["Zr", 0.6255, 0.0639, 0.0276], ["O", 0.5827, 0.8109, 0.8308], ["Zr", 0.7822, 0.5189, 0.6808], ["O", 0.6046, 0.212, 0.9052], ["O", 0.7642, 0.3494, 0.1242], ["Zr", 0.9616, 0.7689, 0.7142], ["Zr", 0.4511, 0.4889, 0.7609], ["Zr", 0.0615, 0.5192, 0.944], ["Zr", 0.4069, 0.9066, 0.4468], ["O", 0.7563, 0.7555, 0.3117], ["O", 0.8, 0.8711, 0.6456], ["O", 0.0102, 0.989, 0.4249], ["O", 0.2689, 0.9496, 0.3268], ["O", 0.7098, 0.102, 0.641], ["O", 0.1906, 0.5092, 0.6199], ["O", 0.4465, 0.0262, 0.9837], ["O", 0.3979, 0.7249, 0.3762], ["O", 0.111, 0.0345, 0.8835], ["O", 0.731, 0.3557, 0.5981], ["Zr", 0.8957, 0.2212, 0.1392], ["Er", 0.9063, 0.9242, 0.2644], ["O", 0.5598, 0.4499, 0.0538], ["O", 0.9526, 0.4408, 0.6014], ["Zr", 0.0575, 0.9108, 0.0076], ["O", 0.9464, 0.1984, 0.596], ["O", 0.9317, 0.8644, 0.8702], ["O", 0.1784, 0.5564, 0.3468], ["O", 0.8168, 0.6654, 0.8097], ["O", 0.6957, 0.2463, 0.3786], ["O", 0.7705, 0.9677, 0.4205], ["O", 0.0335, 0.9491, 0.6664], ["O", 0.2465, 0.8471, 0.8137], ["O", 0.4828, 0.3925, 0.4356], ["O", 0.7234, 0.0003, 0.8759], ["O", 0.2269, 0.8693, 0.0786], ["O", 0.0889, 0.3663, 0.845], ["O", 0.3673, 0.3877, 0.8957], ["O", 0.6221, 0.5151, 0.8073], ["O", 0.0275, 0.7518, 0.285], ["O", 0.4953, 0.0808, 0.4494], ["Er", 0.8861, 0.6305, 0.2116], ["Zr", 0.1226, 0.1357, 0.3948], ["O", 0.7067, 0.6564, 0.0644], ["O", 0.4458, 0.049, 0.7345], ["O", 0.2331, 0.2023, 0.2666], ["Zr", 0.6369, 0.0689, 0.3259], ["O", 0.5382, 0.9067, 0.2879], ["Zr", 0.116, 0.2107, 0.9455], ["Zr", 0.7619, 0.8048, 0.9372], ["Zr", 0.1848, 0.3914, 0.2495], ["Er", 0.5628, 0.2443, 0.5519], ["O", 0.5852, 0.5716, 0.2873], ["O", 0.2066, 0.1257, 0.5553], ["O", 0.9108, 0.4875, 0.3633], ["O", 0.825, 0.4073, 0.8336], ["Er", 0.7864, 0.2128, 0.7995], ["O", 0.5699, 0.8515, 0.554], ["O", 0.3543, 0.6289, 0.8572], ["Zr", 0.4106, 0.2032, 0.8636], ["Zr", 0.5828, 0.7419, 0.1993], ["O", 0.0274, 0.0432, 0.1341]]}, "structure_after_r2scan": {"lattice_angstrom": [[10.567, -0.019, 0.076], [-0.019, 10.863, 0.171], [0.076, 0.171, 10.846]], "sites_fractional": [["O", 0.642, 0.8785, 0.0728], ["O", 0.1107, 0.3307, 0.4338], ["O", 0.2999, 0.8682, 0.6016], ["O", 0.3647, 0.4122, 0.2051], ["Er", 0.3829, 0.5228, 0.0384], ["O", 0.4528, 0.3097, 0.6988], ["O", 0.5344, 0.1625, 0.1831], ["Er", 0.2283, 0.7229, 0.2383], ["Zr", 0.47, 0.5664, 0.4426], ["O", 0.4065, 0.6161, 0.6164], ["O", 0.4205, 0.7088, 0.1048], ["Er", 0.3958, 0.8298, 0.9414], ["O", 0.9137, 0.5419, 0.0324], ["O", 0.233, 0.1924, 0.7798], ["O", 0.8716, 0.6612, 0.569], ["Er", 0.3416, 0.0635, 0.1655], ["O", 0.0821, 0.6451, 0.8164], ["O", 0.179, 0.5615, 0.1013], ["Zr", 0.6005, 0.951, 0.7152], ["Zr", 0.7233, 0.7667, 0.4982], ["O", 0.0993, 0.7246, 0.5819], ["O", 0.2825, 0.1842, 0.0154], ["Zr", 0.7284, 0.4883, 0.9732], ["O", 0.6397, 0.5987, 0.5355], ["Zr", 0.8802, 0.3294, 0.4555], ["Zr", 0.0632, 0.5709, 0.4864], ["Zr", 0.8876, 0.0221, 0.5649], ["O", 0.9132, 0.812, 0.0959], ["Er", 0.5702, 0.3667, 0.2355], ["O", 0.9063, 0.1929, 0.9588], ["O", 0.9485, 0.2047, 0.3255], ["O", 0.771, 0.0709, 0.1741], ["O", 0.0682, 0.3302, 0.1008], ["Er", 0.1331, 0.3196, 0.6421], ["Zr", 0.2113, 0.0085, 0.7136], ["Zr", 0.2495, 0.6968, 0.6967], ["Zr", 0.6357, 0.0662, 0.0265], ["O", 0.5807, 0.811, 0.8399], ["Zr", 0.7765, 0.5162, 0.676], ["O", 0.6082, 0.2125, 0.8997], ["O", 0.7695, 0.3578, 0.1304], ["Zr", 0.9579, 0.7647, 0.715], ["Zr", 0.4419, 0.4855, 0.7543], ["Zr", 0.0716, 0.5132, 0.9498], ["Zr", 0.4009, 0.9102, 0.4468], ["O", 0.7531, 0.757, 0.3101], ["O", 0.7929, 0.8682, 0.647], ["O", 0.0091, 0.9872, 0.4231], ["O", 0.2607, 0.9734, 0.3382], ["O", 0.7032, 0.1014, 0.64], ["O", 0.1952, 0.5083, 0.6209], ["O", 0.4541, 0.0229, 0.9913], ["O", 0.401, 0.7344, 0.3625], ["O", 0.0954, 0.0395, 0.8755], ["O", 0.7305, 0.3525, 0.5977], ["Zr", 0.8975, 0.226, 0.1426], ["Er", 0.9108, 0.9205, 0.2644], ["O", 0.5643, 0.446, 0.05], ["O", 0.9553, 0.4422, 0.5942], ["Zr", 0.064, 0.9076, 0.0037], ["O", 0.9435, 0.1972, 0.6032], ["O", 0.9331, 0.8535, 0.8729], ["O", 0.21, 0.552, 0.3587], ["O", 0.8079, 0.6585, 0.8122], ["O", 0.698, 0.2479, 0.3783], ["O", 0.768, 0.9641, 0.4187], ["O", 0.0295, 0.945, 0.6645], ["O", 0.2297, 0.8467, 0.8267], ["O", 0.4782, 0.3878, 0.4329], ["O", 0.726, 0.0005, 0.8719], ["O", 0.2344, 0.8733, 0.0866], ["O", 0.0841, 0.3668, 0.8414], ["O", 0.3595, 0.3878, 0.8979], ["O", 0.6143, 0.5131, 0.8025], ["O", 0.0315, 0.7329, 0.3031], ["O", 0.4948, 0.0806, 0.4559], ["Er", 0.8829, 0.6311, 0.2095], ["Zr", 0.1334, 0.1281, 0.3951], ["O", 0.7057, 0.6565, 0.0682], ["O", 0.4323, 0.0386, 0.7468], ["O", 0.2386, 0.2081, 0.2619], ["Zr", 0.6368, 0.0737, 0.3258], ["O", 0.5251, 0.9221, 0.279], ["Zr", 0.1116, 0.2099, 0.9426], ["Zr", 0.7592, 0.8011, 0.9393], ["Zr", 0.1879, 0.3911, 0.2524], ["Er", 0.5619, 0.2449, 0.5494], ["O", 0.5796, 0.5712, 0.2842], ["O", 0.2088, 0.1279, 0.5597], ["O", 0.9223, 0.4875, 0.3551], ["O", 0.8228, 0.4053, 0.8288], ["Er", 0.7898, 0.2142, 0.7911], ["O", 0.5635, 0.8522, 0.5571], ["O", 0.3514, 0.6295, 0.8565], ["Zr", 0.4107, 0.2015, 0.8659], ["Zr", 0.5769, 0.7484, 0.2036], ["O", 0.0313, 0.0409, 0.1286]]}, "run_times": ["r²SCAN and HSE06 on the channel's crystal in our DFT code (8 atoms): 8 s on 16 vCPUs (Intel Xeon).", "melt, quench and vibrations of the glass with PET-MAD, 6 runs (97 atoms): 1,962 to 2,021 s each on 4 vCPUs (AMD EPYC).", "r²SCAN relaxation of the glass in our DFT code, 6 runs (97 atoms): 93 to 653 s each on 16 vCPUs (AMD EPYC, Intel Xeon).", "levels of the glass in our DFT code, once with HSE06 and twice with dielectric-dependent PBE0, 6 runs (97 atoms): 244 to 417 s each on 16 vCPUs (AMD EPYC, Intel Xeon).", "melt and quench of the insulator on the channel with PET-MAD, 10 runs (274 atoms): 633 to 9,001 s each on 16 vCPUs (AMD EPYC, Intel Xeon).", "r²SCAN relaxation of the stack in our DFT code, 10 runs (370 atoms): 206 to 594 s each on 16 vCPUs (AMD EPYC, Intel Xeon)."]}